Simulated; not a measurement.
{"formula": "LiTlSrBr4", "space_group": "P2_1/m", "property": "spin–orbit splittings at the band edges", "method": {"name": "r²SCAN with spin–orbit coupling", "program": "dft", "known_error": "In our tests on 11 semiconductors with no atom heavier than tellurium, r²SCAN's split-off energies were typically 5% under the measured ones (in Carrier and Wei, arXiv:cond-mat/0403409), while its gaps are usually too narrow, and its spin splittings have had only one test against measurement (Sakano et al., arXiv:1205.3005)."}, "notes": ["The bands, and so the gap, were made self-consistent with spin–orbit coupling, with no atom moved.", "The crystal has an inversion, which with time reversal keeps every level twofold, so no band's spins are split.", "Coordinates of k are in the reciprocal axes of the conventional cell.", "The remaining notes are on the crystal's structure and ground state.", "Without spin–orbit coupling, the gap in r²SCAN+rVV10 of a halide of Tl or Pb is typically about 10% too narrow.", "With spin–orbit coupling a gap in r²SCAN+rVV10 is usually too narrow, so it needn't be nearer the real one than the gap without."], "structure": {"cell": {"a": 7.087, "b": 7.166, "c": 8.918, "beta": 108.9}, "sites": [["Li", "2e", 0.2226, 0.25, 0.3033], ["Tl", "2e", 0.7454, 0.25, 0.9395], ["Sr", "2e", 0.7703, 0.25, 0.4429], ["Br", "2e", 0.4249, 0.25, 0.1281], ["Br", "2e", 0.4328, 0.25, 0.5858], ["Br", "4f", 0.0158, 0.0066, 0.7296]], "relaxed_in": "r²SCAN+rVV10", "starting_structure": "a calculated one from the Alexandria database"}, "values": {"r²SCAN_gap_without_the_coupling_eV": 4.45, "r²SCAN_gap_with_the_coupling_eV": 4.0, "valence_top_at": "zone-boundary point k = (0, 0, 0.5)", "conduction_bottom_at": "near k = (0.5, 0.35, 0)", "valence_spin_splitting_meV": 0, "valence_spin_splitting_coefficient_α_eV_Å": 0, "conduction_spin_splitting_meV": 0, "conduction_spin_splitting_coefficient_α_eV_Å": 0}, "ground_state": {"method": "r²SCAN+rVV10", "program": "dft", "energy_above_hull_meV_per_atom": 48, "magnetic_order": "none"}, "notes_on_the_results": {"notes": ["Without the coupling, neither edge is a threefold level that lies clear of the other bands, so no split-off energy is given."]}, "run_times": {"this_property": ["r²SCAN single point (14 atoms, 24 k-points): 8 s on 4 vCPUs (Intel Xeon).", "r²SCAN single point (14 atoms, 96 k-points): 8 s on 16 vCPUs (Intel Xeon).", "r²SCAN single point with band energies, 2 runs (14 atoms, 24 k-points): 12 s (bands at 74 k-points) and 16 s (bands at 48 k-points) on 16 vCPUs (Intel Xeon).", "r²SCAN single point with band energies (14 atoms, 24 k-points, bands at 15 k-points): 11 s on 4 vCPUs (Intel Xeon).", "r²SCAN+SOC single point with band energies (14 atoms, 24 k-points, with a search for the band edges over many further k-points): 24 s on 16 vCPUs (Intel Xeon).", "Together these used 17 vCPU-minutes."]}}